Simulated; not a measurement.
{"formula": "La6RhAl2", "space_group": "P-62m", "property": "orbital make-up of the electronic states", "method": {"name": "r²SCAN, with Löwdin's projections of the states", "program": "our DFT code", "known_error": "In our tests on 61 crystals, our DFT code and VASP agreed within 0.05 eV on a centre and 1 point on a share nine times in ten, but another choice of orbitals often changes a share by 10 to 60% of itself, and typically moves a centre by 0.1 eV, or by 0.3 for an early metal's d and 0.7 for a metal's p."}, "notes": ["Our DFT code projects the states on free atoms' orbitals, made orthogonal by Löwdin's method, and our own script averages over energy, so counts and shares are approximate.", "A shell's centre is the mean energy of the middle 80% of its filled states, over all its element's atoms, and its marks are the means around their 10% and 90% points. Its count includes its share of the bonds, so a formally empty shell has one too.", "Energies are from the Fermi level, and states are counted down to −12 eV, or −17 for La 5d and Al 3p. A shell may have gaps between its marks, so its centre is a mean and needn't be a level. Weight in a distant band can pull a mark far out, and the centre too.", "Densities of states are of both spins, and are converged to about 5%, except beside narrow peaks and in dips. Those at the Fermi level are averaged over about 0.1 eV, so beside a steep edge they take in its tail.", "The rest of the states lies in shells that aren't named, such as most elements' outer s, or in no orbital, as between the atoms. Most metals' empty p shells aren't projected on, so their neighbours' counts and shares take in part of that weight.", "The d shell of La is wide enough to take in part of the neighbours' states, so its weight in the filled states and at the Fermi level can be too high.", "The f shell of La is empty in the free atom, so its count is mixed in from other states, and its weight in the filled states and at the Fermi level depends much on the projection."], "caution": "The crystal's structure or ground state is in some doubt; see the notes after the results.", "values": {"filled_shells": {"La 5d": {"electrons_per_atom": 2.3, "centre_eV": -1.29, "lower_mark_eV": -3.5, "upper_mark_eV": -0.2}, "La 4f": {"electrons_per_atom": 0.1, "centre_eV": -1.14, "lower_mark_eV": -3.0, "upper_mark_eV": -0.1}, "Rh 4d": {"electrons_per_atom": 8.3, "centre_eV": -2.65, "lower_mark_eV": -3.0, "upper_mark_eV": -1.9}, "Al 3p": {"electrons_per_atom": 2.0, "centre_eV": -1.17, "lower_mark_eV": -2.4, "upper_mark_eV": -0.3}}, "states_at_the_fermi_level_per_eV_per_atom": 1.19, "mean_states_per_eV_per_atom_in_ranges_from_the_fermi_level": {"−1.5 to 0 eV": 1.0, "−0.3 to 0 eV": 1.19, "0 to 0.3 eV": 1.06, "0 to 1.5 eV": 1.16}, "shares_at_the_fermi_level_percent": {"La 5d": 69, "Al 3p": 11, "La 4f": 7, "Rh 4d": 2, "the rest": 10}, "states_at_the_fermi_level_per_eV_per_atom_of_its_element": {"La 5d": 1.24, "La 4f": 0.13, "Rh 4d": 0.24, "Al 3p": 0.59}}, "structure": {"cell": {"a": 8.942, "c": 3.917}, "sites": [["La", "3f", 0.4069, 0, 0], ["La", "3g", 0.7574, 0, 0.5], ["Rh", "1a", 0, 0, 0], ["Al", "2d", "1/3", "2/3", 0.5]], "relaxed_in": "r²SCAN", "starting_structure": "a calculated one from the Alexandria database"}, "ground_state": {"method": "r²SCAN", "program": "our DFT code", "energy_above_hull_meV_per_atom": 60, "magnetic_order": "antiferromagnetic"}, "notes_on_the_results": {"notes": ["Within 1.5 eV of the Fermi level the density of states, per eV and atom and averaged over about 0.1 eV, is highest (1.58) at the upper end of that range. Within 1.5 eV of the Fermi level it is lowest (0.60) at −0.90 eV.", "The remaining notes are on the crystal's structure and ground state.", "Only some starts reach its moments, and DFT often gives such a metal moments that the real one lacks, so this one's may not be real.", "In its magnetic order, a distortion shifts atoms by up to 0.02 Å, which is averaged out in the structure that is given."]}, "run_times": {"this_property": ["Our DFT code, r²SCAN single point with density of states, 2 runs (18 atoms, 108 k-points, 680-point k-mesh for the density of states, spin-polarised): 5.5 to 7.0 min each on 16 vCPUs (AMD EPYC)."]}}